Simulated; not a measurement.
{"formula": "SiNF", "space_group": "Pmn2_1", "property": "Bader charges", "method": {"name": "r²SCAN+rVV10, with Bader's analysis of the density", "program": "our DFT code", "known_error": "In our tests on over 100 crystals, our DFT code's and VASP's mean charges of an element differed by 0.01 e in the median, and by about 0.3 e at most, in perchlorates, where our DFT code's match a calculation with all the electrons."}, "notes": ["A Bader charge is not an oxidation state: in a salt it's usually smaller, and in an alloy it also counts how the atoms share the space.", "Our own script averages the atoms' charges, and gives any maximum of the density on a bond between two like atoms of a non-metal or metalloid to those atoms.", "The remaining notes are on the crystal's structure and ground state.", "The gap in r²SCAN+rVV10 is typically 20 to 30% too narrow, by our tests."], "caution": "The crystal's structure or ground state is in some doubt; see the notes after the results.", "structure": {"cell": {"a": 2.892, "b": 4.823, "c": 4.829}, "sites": [["Si", "2a", 0, 0.1114, 0], ["N", "2a", 0, 0.984, 0.3332], ["F", "2a", 0, 0.4399, 0.0243]], "relaxed_in": "r²SCAN+rVV10", "starting_structure": "a calculated one from the Alexandria database"}, "values": {"mean_charges_e": {"Si": 3.26, "N": -2.39, "F": -0.87}, "mean_basin_volumes_Å3": {"Si": 3.0, "N": 16.4, "F": 14.3}}, "ground_state": {"method": "r²SCAN+rVV10", "program": "our DFT code", "energy_above_hull_meV_per_atom": 13, "magnetic_order": "none"}, "notes_on_the_results": {"notes": ["The remaining notes are on the crystal's structure and ground state.", "The crystal lies 13 meV per atom above another structure of this formula, one from our own calculations in space group Pca2_1."]}, "run_times": {"this_property": ["Our DFT code, r²SCAN+rVV10 single point with Bader charges (6 atoms, 576 k-points): 7 s on 4 vCPUs (AMD EPYC)."]}}